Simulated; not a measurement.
{"formula": "Ca2LaScS4", "space_group": "P2/m", "property": "relaxed structure and formation energy", "method": {"name": "r²SCAN", "program": "dft", "known_error": "On compounds other than oxides and halides in our tests, it missed measured formation enthalpies by 0.06 eV per atom and volumes by 1.6% on average. Its competing phases and elements may have used any of our builds. Put on one zero, their energies agreed within 0.13 meV per atom in nine of ten, but about one magnetic run in fifty ended in another state."}, "notes": ["A learned potential took the relaxation's first steps, and DFT finished it. No distortion of lower symmetry was looked for, except any that an order of spins or orbitals brings, so the crystal may be unstable against one.", "The hull is built from a list of measured and predicted phases of these elements, in the same method. Most of those were relaxed by a learned potential and then loosely by DFT, which in a few left the potential's cell as it was.", "In our tests the cohesive energies of 22 transition metals missed by 0.4 eV per atom on average, and a compound carries its elements' errors in proportion.", "The states at the Fermi level are averaged over about 0.1 eV.", "A label such as Ca1 counts that element's sites, in the structure's order.", "Through its 6 S, Ca1 shares edges with 6 Ca, 4 La and 2 Sc, and corners with 6 Sc. Through its 6 S, Ca2 shares edges with 6 Ca, 2 La and 4 Sc, and corners with 6 La. Through its 6 S, La shares edges with 6 Ca, 2 La and 4 Sc, and corners with 6 Ca. Through its 6 S, Sc shares edges with 6 Ca, 4 La and 2 Sc, and corners with 6 Ca.", "Our list of phases has no other structure of this formula, so none was compared."], "values": {"formation_energy_eV_per_atom": -2.272, "energy_above_hull_meV_per_atom": 98, "cohesive_energy_eV_per_atom": 5.26, "band_gap_eV": 0.0, "states_at_fermi_level_per_eV_per_atom": 0.43, "unenhanced_sommerfeld_coefficient_mJ_per_K2_per_mol_of_atoms": 1.01, "density_g_per_cm3": 3.65, "volume_Å3_per_atom": 22.29, "magnetic_order": "none", "dimensions_of_bonding": 3, "is_polar": false, "nearest_neighbours_Å": {"Sc–S": 2.73, "Ca–S": 2.76, "La–S": 2.86}, "neighbours": {"Ca1": "6 S at 2.90 Å [CaS₆ octahedron, angles 86 to 94°]", "Ca2": "6 S at 2.76 Å [CaS₆ octahedron, angles 86 to 94°]", "La": "6 S (2 at 2.86 and 4 at 2.87 Å) [LaS₆ octahedron, angles 87 to 93°]", "Sc": "6 S (2 at 2.73 and 4 at 2.74 Å) [ScS₆ octahedron]", "S1": "1 Sc at 2.73 Å, 3 Ca (2 at 2.76 and 1 at 2.90 Å) and 2 La at 2.87 Å", "S2": "2 Sc at 2.74 Å, 3 Ca (1 at 2.76 and 2 at 2.90 Å) and 1 La at 2.86 Å"}, "shortest_distances_of_other_pairs_Å": {"Ca–Ca": 3.96, "La–La": 3.96, "Sc–Sc": 3.96, "La–Sc": 3.96, "Ca–La": 4.0, "Ca–Sc": 4.0}, "lowest_mixture_of_other_formulas": [{"formula": "CaS", "space_group": "Fm-3m", "share_of_atoms": 0.5, "formation_energy_eV_per_atom": -2.461, "structure_is_from": "the Materials Project"}, {"formula": "LaS", "space_group": "Fm-3m", "share_of_atoms": 0.25, "formation_energy_eV_per_atom": -2.435, "structure_is_from": "the Materials Project"}, {"formula": "ScS", "space_group": "P6_3/mmc", "share_of_atoms": 0.25, "formation_energy_eV_per_atom": -2.123, "structure_is_by_analogy": true}], "energy_above_that_mixture_meV_per_atom": 98}, "structure": {"cell": {"a": 6.865, "b": 3.956, "c": 6.946, "beta": 109.07}, "sites": [["Ca", "1a", 0, 0, 0], ["Ca", "1e", 0.5, 0.5, 0], ["La", "1f", 0, 0.5, 0.5], ["Sc", "1g", 0.5, 0, 0.5], ["S", "2m", 0.2676, 0, 0.7525], ["S", "2n", 0.2688, 0.5, 0.2596]], "relaxed_in": "r²SCAN", "before_relaxation": {"source": "a calculated one from the Alexandria database", "space_group": "P2/m", "cell": {"a": 6.872, "b": 3.965, "c": 6.959, "beta": 109.11}, "sites": [["Ca", "1a", 0, 0, 0], ["Ca", "1e", 0.5, 0.5, 0], ["La", "1f", 0, 0.5, 0.5], ["Sc", "1g", 0.5, 0, 0.5], ["S", "2m", 0.2669, 0, 0.7514], ["S", "2n", 0.2686, 0.5, 0.2603]]}}, "notes_on_the_results": {"notes": ["The formation energy is relative to fcc Ca, double hcp La, hcp Sc (ferromagnetic in r²SCAN, unlike the real metal; the moments lower that metal by about 40 meV per Sc atom) and orthorhombic S₈.", "No lower state came from starting with parallel or opposed spins. The first, coarse run had moments, which died in the relaxation."]}, "run_times": {"relaxation_and_ground_state": ["The learned potential PET-MAD, first guess at the structure, which DFT may not use (8 atoms): 13 s on 4 vCPUs (AMD EPYC).", "r²SCAN single point, 8 runs (8 atoms): from 11 s (54 k-points, spin-polarised) to 34 s (200 k-points, spin-polarised, light settings) on 4 vCPUs (Intel Xeon), summing to 3.0 min.", "r²SCAN single point, 5 runs: from 6 s (8 atoms, 490 k-points) to 14 s (16 atoms, 100 k-points, spin-polarised, light settings) on 16 vCPUs, summing to 54 s.", "r²SCAN relaxation, 2 runs (8 atoms, 240 k-points, spin-polarised, 4 steps): 16 to 17 s each on 16 vCPUs (Intel Xeon).", "r²SCAN single point with band energies (8 atoms, 250 k-points, bands at 354 k-points): 14 s on 16 vCPUs (Intel Xeon).", "Together these used 40 vCPU-minutes."]}}